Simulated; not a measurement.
{"formula": "UO2(OH)2", "space_group": "Cmce", "property": "Seebeck coefficient against doping and temperature", "of": {"carriers": "holes"}, "method": {"name": "Boltzmann equation at a constant relaxation time, on HSE06's bands with spin–orbit coupling, as our own script fitted them to its levels and r²SCAN's", "program": "The DFT code and BoltzTraP2 26.3.1", "known_error": "In our only tests with gaps over 1 eV in r²SCAN, on three oxides and TiCoSb, whose gaps reach 2.2 eV, it fell short of all 14 measured coefficients, typically by a third."}, "notes": ["BoltzTraP2 interpolated the bands from 90 k-points that symmetry leaves distinct, and misses further points near the edges by about 1 meV.", "Each mass is that of one parabolic band with as many holes and the same conductivity or Seebeck coefficient.", "The values without an axis are for grains of all orientations side by side.", "While one sign of carrier conducts, the coefficient depends on how the relaxation time changes with energy, and not on its length. The second set of values has scattering in proportion to the density of states, which in doped crystals missed measurements by more, nearly always falling short, and sometimes had the wrong sign.", "Doping only moves the Fermi level in the static crystal's bands, which is crude at 10²¹ per cm³. Phonon drag and polarons are left out, and whether the crystal can be so doped or so heated isn't calculated.", "The remaining notes are on the crystal's structure and ground state.", "Where empty 5f levels set the gap, that in r²SCAN+rVV10 can be far narrower than a hybrid functional's, and we haven't tested it against measurement.", "With spin–orbit coupling a gap in r²SCAN+rVV10 is usually too narrow, so it needn't be nearer the real one than the gap without."], "structure": {"cell": {"a": 4.211, "b": 10.221, "c": 6.83}, "sites": [["U", "4a", 0, 0, 0], ["O", "8f", 0, 0.0707, 0.3501], ["O", "8f", 0, 0.1618, 0.9004], ["H", "8f", 0, 0.1665, 0.3548]], "relaxed_in": "r²SCAN+rVV10", "starting_structure": "a calculated one from the Materials Project"}, "values": {"net_doping_per_cm3": [1e+18, 1e+19, 1e+20, 1e+21], "seebeck_coefficient_microvolt_per_K": {"300 K": [565, 368, 183, 71], "600 K": [678, 480, 288, 134], "900 K": [749, 551, 356, 181]}, "seebeck_coefficient_with_scattering_by_density_of_states_microvolt_per_K": {"300 K": [499, 303, 124, 15], "600 K": [596, 398, 206, 56], "900 K": [663, 464, 270, 105]}, "seebeck_coefficient_by_axis_microvolt_per_K": {"a": {"300 K": [562, 365, 181, 78], "600 K": [689, 492, 301, 160], "900 K": [777, 579, 385, 214]}, "b": {"300 K": [566, 368, 180, 52], "600 K": [657, 459, 265, 98], "900 K": [709, 511, 314, 130]}, "c": {"300 K": [568, 371, 186, 70], "600 K": [672, 474, 280, 113], "900 K": [726, 528, 331, 147]}}, "conductivity_over_relaxation_time_1e18_per_ohm_m_s": {"300 K": [0.016, 0.16, 1.5, 11], "600 K": [0.013, 0.13, 1.2, 10], "900 K": [0.011, 0.11, 1.0, 9.1]}, "conductivity_over_relaxation_time_by_axis_1e18_per_ohm_m_s": {"a": {"300 K": [0.021, 0.21, 2.0, 14], "600 K": [0.017, 0.17, 1.7, 15], "900 K": [0.016, 0.16, 1.6, 15]}, "b": {"300 K": [0.0068, 0.068, 0.65, 4.0], "600 K": [0.005, 0.05, 0.48, 3.4], "900 K": [0.0036, 0.036, 0.35, 2.7]}, "c": {"300 K": [0.02, 0.2, 1.9, 14], "600 K": [0.016, 0.16, 1.5, 12], "900 K": [0.012, 0.12, 1.2, 9.9]}}, "fermi_level_below_the_valence_band_top_eV": {"300 K": [-0.1, -0.04, 0.03, 0.16], "600 K": [-0.28, -0.16, -0.03, 0.13], "900 K": [-0.48, -0.3, -0.12, 0.09]}, "conductivity_mass_in_electron_masses": {"300 K": [1.8, 1.8, 1.9, 2.6], "600 K": [2.2, 2.2, 2.3, 2.8], "900 K": [2.7, 2.7, 2.7, 3.1]}, "seebeck_mass_in_electron_masses": {"300 K": [1.7, 1.7, 1.8, 2.4], "600 K": [2.1, 2.1, 2.1, 2.6], "900 K": [2.4, 2.4, 2.5, 2.7]}, "highest_power_factor_over_relaxation_time_1e10_W_per_m_K2_s": {"300 K": 5.5, "600 K": 18, "900 K": 30}, "doping_at_that_power_factor_per_cm3": {"300 K": 1e+21, "600 K": 1e+21, "900 K": 1e+21}, "seebeck_coefficient_at_that_power_factor_microvolt_per_K": {"300 K": 71, "600 K": 134, "900 K": 181}, "with_a_coefficient_of_at_least_100_microvolt_per_K": {"highest_power_factor_over_relaxation_time_1e10_W_per_m_K2_s": {"300 K": 5.4}, "doping_at_that_power_factor_per_cm3": {"300 K": 2e+20}, "seebeck_coefficient_at_that_power_factor_microvolt_per_K": {"300 K": 137}}, "gap_of_these_bands_eV": 3.63}, "ground_state": {"method": "r²SCAN+rVV10", "program": "dft", "energy_above_hull_meV_per_atom": 0, "magnetic_order": "none"}, "notes_on_the_results": {"notes": ["The bands are r²SCAN's, corrected by a fit to HSE06's own levels at 44 k-points. Near the edges the fit misses a point that is left out of it by about 6 meV, on average.", "The bands have a gap of 3.63 eV, against a gap of 1.93 eV in r²SCAN with spin–orbit coupling. HSE06 places f bands only roughly, so these results would be unreliable if the narrow f bands of U lay near a band edge, which this calculation doesn't tell.", "Within 0.3 eV of their top, the valence bands have maxima at Γ (one valley) and at Γ (one valley, 0.27 eV lower).", "The highest power factor is sought among the dopings of 10¹⁷ to 10²¹ per cm³ that give the coefficient the carriers' own sign, and leave the Fermi level within 0.5 eV of the gap. At 300, 600 and 900 K it is still rising at one of those limits. At 300 K its coefficient is under 100 μV/K in size, so the carriers' own conduction of heat would leave a poor thermoelectric."]}, "run_times": {"this_property": ["r²SCAN single point, 2 runs (14 atoms): 9 s (72 k-points) and 20 s (300 k-points) on 4 vCPUs (AMD EPYC).", "r²SCAN single point with band energies, 2 runs (14 atoms, 72 k-points): 8 s (bands at 17 k-points) and 14 s (bands at 81 k-points) on 4 vCPUs (AMD EPYC).", "r²SCAN+SOC single point with band energies, 3 runs (14 atoms, 72 k-points): from 9 s (bands at 12 k-points) to 20 s (bands at 60 k-points) on 16 vCPUs (Intel Xeon), summing to 48 s.", "Gaussian-process model of a hybrid's correction to the bands, 3 runs: 1 to 2 s each on 4 vCPUs (AMD EPYC), summing to 4 s.", "HSE06+SOC single point with band energies, 2 runs (14 atoms, 45 k-points, light settings): 9.2 min (bands at 14 k-points) and 12 min (bands at 18 k-points) on 16 vCPUs (Intel Xeon).", "BoltzTraP2, band interpolation and Boltzmann transport (14 atoms, 10 bands, 90 irreducible k-points): 5 s on 4 vCPUs (AMD EPYC).", "BoltzTraP2, band interpolation and search for valleys (14 atoms, 10 bands, 90 irreducible k-points): 2 s on 4 vCPUs (AMD EPYC).", "Together these used 6.1 vCPU-hours."]}}